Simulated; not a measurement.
{"material": "amorphous Ta₀.₉Be₀.₁O₁.₄₃N₀.₆₁ on 4H-SiC", "family": "amorphous insulators on GaN and silicon carbide", "design": {"channel": "4H-SiC", "host": "Ta", "guest": "Be", "share": 0.1, "nitrogen": 0.3}, "what": "one cell of amorphous Ta₀.₉Be₀.₁O₁.₄₃N₀.₆₁", "formula": "Be3Ta30N20O48", "method": "Quenched from the melt with the learned potential PET-MAD, which also gave the vibrations, and relaxed with its cell in r²SCAN (our DFT code). The gap with vibrations is from one snapshot, so its difference from the gap at rest is noisy. A gap is at Γ. It passes over one filled level for every 20 anions, and up to as many empty ones that are spread over fewer than ten atoms. The optical permittivity is from r²SCAN in VASP.", "check_against_measurements": {"summary": "Barriers for holes were compared with 18 photoemission values from three groups, mostly of simple oxides on GaN. A change of insulator within one group's values was 0.63 eV off, against 1.03 eV for predicting no change, but among the metal oxides alone it was hardly better than predicting no change. Barriers for electrons failed the same check (1.6 eV off, no better than no change), and oxynitrides, the interface's own dipole and the other properties are unchecked.", "properties": {"barrier for holes": {"bar": "missed, with an error in a change of 0.63 eV, where 0.5 was allowed and predicting no change gives 1.03", "least_change_taken_as_resolved": "0.65 eV"}}, "failed": {"barrier for electrons": "an error in a change of 1.63 eV, against a bar of 0.50 and 1.60 for predicting no change"}}, "known_limit": "Against 12 measured cases on GaN and SiC, ten of this method's conduction edges were within about 0.8 eV, as often high as low. MgO's was about 3 eV too low, and that of an oxide of Al and Ti 1.5 eV too high. So a change in the barrier for electrons between insulators was no better than predicting none.", "caveats": ["By our own rule, a cell is partly crystallised if its cations' strongest Bragg peak is over half a perfect crystal's. Glassy ones have 0.15 to 0.4 of it, and some lie between.", "The hybrid's gaps of these glasses can miss those of real films by about 2 eV either way. Silica's is 9.9 eV against a measured 8.9 (Afanas'ev and Stesmans, 2000), and MgO's barriers on GaN are 2.3 eV for holes and 0.1 for electrons, against a measured 1.2 and 2.8 (Supardan and colleagues, 2019)."], "quench_ps": 13.8, "partly_crystallised": false, "density_g_cm3": 7.582, "optical_permittivity_zz": 4.658, "gap_ev": {"r2scan": 2.853, "hse06": 3.667, "dielectric_dependent_pbe0": 4.142, "dielectric_dependent_pbe0_with_vibrations": 3.825}, "cations": {"Be": {"anions_around": 3.667, "median_bond_angstrom": 1.653}, "Ta": {"anions_around": 5.467, "median_bond_angstrom": 1.99}}, "largest_force_left_ev_angstrom": 0.057, "structure_from_learned_potential": {"lattice_angstrom": [[11.278, 0.0, 0.0], [0.0, 11.278, 0.0], [0.0, 0.0, 11.278]], "sites_fractional": [["Be", 0.103, 0.9461, 0.4496], ["Ta", 0.9945, 0.4546, 0.283], ["O", 0.6183, 0.6936, 0.8571], ["O", 0.8541, 0.8408, 0.1967], ["Ta", 0.7512, 0.77, 0.9353], ["N", 0.6866, 0.6741, 0.6314], ["O", 0.4994, 0.9926, 0.5631], ["Ta", 0.0138, 0.7267, 0.729], ["O", 0.2222, 0.9112, 0.5012], ["O", 0.6725, 0.5519, 0.2175], ["Be", 0.8879, 0.3683, 0.7698], ["N", 0.1453, 0.0026, 0.7226], ["O", 0.6395, 0.805, 0.3087], ["Ta", 0.7759, 0.0826, 0.8229], ["Ta", 0.1187, 0.3756, 0.821], ["Ta", 0.3479, 0.4409, 0.0285], ["O", 0.9898, 0.2899, 0.3453], ["O", 0.905, 0.0691, 0.7296], ["O", 0.8254, 0.4293, 0.6516], ["N", 0.7033, 0.2833, 0.2287], ["Ta", 0.9793, 0.5562, 0.0091], ["O", 0.1854, 0.5065, 0.7385], ["O", 0.832, 0.7228, 0.4743], ["O", 0.0896, 0.8601, 0.0988], ["N", 0.664, 0.4562, 0.4967], ["O", 0.8593, 0.0677, 0.2918], ["O", 0.7752, 0.2803, 0.805], ["N", 0.4095, 0.6122, 0.8484], ["Ta", 0.2987, 0.353, 0.3221], ["O", 0.4492, 0.3514, 0.9259], ["Ta", 0.2452, 0.0932, 0.8471], ["Ta", 0.5129, 0.9352, 0.7507], ["N", 0.4392, 0.8002, 0.6824], ["Ta", 0.2639, 0.8264, 0.1442], ["Ta", 0.697, 0.321, 0.6064], ["O", 0.0122, 0.6144, 0.1888], ["O", 0.9607, 0.8649, 0.6356], ["O", 0.9588, 0.6092, 0.6339], ["N", 0.2826, 0.1912, 0.3393], ["Ta", 0.2772, 0.1393, 0.1757], ["Ta", 0.0125, 0.1512, 0.026], ["O", 0.2393, 0.2566, 0.8083], ["N", 0.1947, 0.501, 0.968], ["O", 0.0283, 0.0555, 0.5074], ["Ta", 0.0122, 0.7881, 0.2232], ["O", 0.8546, 0.1387, 0.9736], ["N", 0.4792, 0.3687, 0.3136], ["N", 0.3689, 0.0249, 0.7509], ["O", 0.6746, 0.4032, 0.9888], ["O", 0.5901, 0.2287, 0.4857], ["Ta", 0.469, 0.7284, 0.9791], ["O", 0.7785, 0.9346, 0.9228], ["Ta", 0.739, 0.4201, 0.142], ["Ta", 0.9283, 0.1527, 0.4123], ["O", 0.6638, 0.1557, 0.6797], ["N", 0.4334, 0.7818, 0.1505], ["Ta", 0.5145, 0.0436, 0.0252], ["O", 0.8958, 0.5118, 0.399], ["N", 0.5046, 0.8941, 0.9253], ["Ta", 0.5245, 0.6569, 0.7083], ["O", 0.0552, 0.6732, 0.8905], ["N", 0.6866, 0.9426, 0.7028], ["N", 0.5972, 0.1364, 0.9067], ["O", 0.281, 0.973, 0.2192], ["O", 0.5787, 0.3726, 0.7192], ["O", 0.0741, 0.2885, 0.9719], ["O", 0.4781, 0.6224, 0.3593], ["Ta", 0.2396, 0.6321, 0.8463], ["Ta", 0.5596, 0.6903, 0.2251], ["Ta", 0.603, 0.3052, 0.872], ["O", 0.8149, 0.2073, 0.5155], ["O", 0.0089, 0.3088, 0.7238], ["N", 0.3005, 0.3271, 0.141], ["O", 0.286, 0.7577, 0.9754], ["O", 0.7627, 0.9414, 0.4838], ["N", 0.187, 0.7497, 0.7172], ["N", 0.9119, 0.423, 0.1304], ["O", 0.1567, 0.4543, 0.3067], ["O", 0.0945, 0.049, 0.935], ["N", 0.6439, 0.9886, 0.1283], ["Ta", 0.6416, 0.0568, 0.5375], ["Ta", 0.7279, 0.9464, 0.2591], ["Be", 0.0127, 0.0122, 0.6578], ["Ta", 0.2613, 0.9, 0.6576], ["N", 0.8516, 0.6542, 0.0066], ["O", 0.102, 0.1364, 0.1684], ["O", 0.4727, 0.1448, 0.178], ["O", 0.0373, 0.8756, 0.3566], ["N", 0.334, 0.0808, 0.0008], ["O", 0.4633, 0.5479, 0.606], ["Ta", 0.7998, 0.5679, 0.5401], ["Ta", 0.4914, 0.4838, 0.4474], ["O", 0.633, 0.7299, 0.0655], ["Ta", 0.7872, 0.8242, 0.6102], ["O", 0.4463, 0.5632, 0.0886], ["Ta", 0.5681, 0.2218, 0.301], ["O", 0.1973, 0.7319, 0.2528], ["O", 0.8445, 0.7575, 0.7871], ["O", 0.3345, 0.4281, 0.4743], ["O", 0.6249, 0.0587, 0.3581], ["O", 0.9515, 0.4559, 0.8739]]}, "structure_after_r2scan": {"lattice_angstrom": [[11.236, -0.076, 0.005], [-0.076, 11.334, 0.103], [0.005, 0.103, 11.186]], "sites_fractional": [["Be", 0.0997, 0.9471, 0.4484], ["Ta", 0.9977, 0.4574, 0.2843], ["O", 0.6179, 0.6951, 0.8561], ["O", 0.8545, 0.8431, 0.1926], ["Ta", 0.7506, 0.77, 0.9358], ["N", 0.6844, 0.6722, 0.6294], ["O", 0.4984, 0.9938, 0.5581], ["Ta", 0.0123, 0.7296, 0.7288], ["O", 0.2205, 0.9148, 0.4991], ["O", 0.6733, 0.5554, 0.2214], ["Be", 0.8894, 0.3698, 0.7698], ["N", 0.1444, 0.9973, 0.7251], ["O", 0.6378, 0.8051, 0.3102], ["Ta", 0.7773, 0.0828, 0.8228], ["Ta", 0.1193, 0.3736, 0.8254], ["Ta", 0.3489, 0.4428, 0.0306], ["O", 0.9924, 0.2917, 0.344], ["O", 0.9062, 0.0682, 0.7286], ["O", 0.8268, 0.4291, 0.6497], ["N", 0.7029, 0.2881, 0.232], ["Ta", 0.9798, 0.5551, 0.0092], ["O", 0.1889, 0.5041, 0.7406], ["O", 0.8319, 0.7231, 0.4718], ["O", 0.0907, 0.8665, 0.0965], ["N", 0.6625, 0.4543, 0.4976], ["O", 0.8619, 0.0712, 0.2826], ["O", 0.7745, 0.2803, 0.8], ["N", 0.4105, 0.6099, 0.8541], ["Ta", 0.2997, 0.3523, 0.3226], ["O", 0.4502, 0.3532, 0.9297], ["Ta", 0.2434, 0.0894, 0.8487], ["Ta", 0.5112, 0.935, 0.7428], ["N", 0.4363, 0.7992, 0.6804], ["Ta", 0.2662, 0.8339, 0.142], ["Ta", 0.6992, 0.317, 0.6088], ["O", 0.0118, 0.6169, 0.1872], ["O", 0.9615, 0.8666, 0.6299], ["O", 0.9549, 0.6127, 0.6367], ["N", 0.285, 0.1909, 0.3434], ["Ta", 0.2801, 0.1359, 0.1816], ["Ta", 0.0091, 0.1518, 0.0333], ["O", 0.2386, 0.2537, 0.8152], ["N", 0.1927, 0.5032, 0.9715], ["O", 0.0289, 0.0564, 0.5045], ["Ta", 0.0136, 0.7898, 0.2214], ["O", 0.8528, 0.1407, 0.9716], ["N", 0.4789, 0.3721, 0.3135], ["N", 0.368, 0.0245, 0.7493], ["O", 0.6795, 0.4051, 0.9881], ["O", 0.59, 0.2271, 0.4855], ["Ta", 0.4689, 0.7333, 0.9779], ["O", 0.7806, 0.9343, 0.9207], ["Ta", 0.7388, 0.426, 0.1438], ["Ta", 0.9287, 0.1527, 0.4076], ["O", 0.6649, 0.1505, 0.6787], ["N", 0.433, 0.7814, 0.1502], ["Ta", 0.5147, 0.0409, 0.0253], ["O", 0.8987, 0.5124, 0.401], ["N", 0.5071, 0.8947, 0.9208], ["Ta", 0.5231, 0.6573, 0.7084], ["O", 0.0562, 0.6744, 0.8905], ["N", 0.6856, 0.9401, 0.6962], ["N", 0.5986, 0.1386, 0.9099], ["O", 0.2882, 0.9715, 0.2302], ["O", 0.5763, 0.3636, 0.7178], ["O", 0.0722, 0.2908, 0.9816], ["O", 0.4757, 0.6229, 0.3651], ["Ta", 0.2394, 0.6316, 0.8453], ["Ta", 0.5588, 0.6887, 0.228], ["Ta", 0.6025, 0.3063, 0.8756], ["O", 0.8141, 0.204, 0.5112], ["O", 0.0092, 0.3093, 0.7263], ["N", 0.3001, 0.3227, 0.1404], ["O", 0.2871, 0.7602, 0.9733], ["O", 0.7633, 0.9411, 0.4764], ["N", 0.1864, 0.7464, 0.7123], ["N", 0.9119, 0.4235, 0.1337], ["O", 0.1614, 0.4579, 0.3023], ["O", 0.0883, 0.0571, 0.9352], ["N", 0.6416, 0.984, 0.1281], ["Ta", 0.6437, 0.0559, 0.5333], ["Ta", 0.7302, 0.9453, 0.2596], ["Be", 0.0123, 0.0103, 0.6566], ["Ta", 0.2598, 0.8987, 0.6558], ["N", 0.8511, 0.6516, 0.0035], ["O", 0.1064, 0.1296, 0.1724], ["O", 0.4742, 0.147, 0.1732], ["O", 0.0352, 0.8756, 0.3557], ["N", 0.3303, 0.0668, 0.0039], ["O", 0.4618, 0.5438, 0.6127], ["Ta", 0.7982, 0.5674, 0.5383], ["Ta", 0.4893, 0.4829, 0.4524], ["O", 0.631, 0.729, 0.0659], ["Ta", 0.7873, 0.823, 0.6068], ["O", 0.4458, 0.5605, 0.0974], ["Ta", 0.5656, 0.2244, 0.302], ["O", 0.1964, 0.7369, 0.25], ["O", 0.8422, 0.7619, 0.7841], ["O", 0.3327, 0.4221, 0.4775], ["O", 0.6273, 0.0621, 0.353], ["O", 0.9517, 0.4552, 0.8742]]}, "run_times": ["r²SCAN and HSE06 on the channel's crystal in our DFT code (8 atoms): 8 s on 16 vCPUs (Intel Xeon).", "melt, quench and vibrations of the glass with PET-MAD, 6 runs (101 atoms): 1,481 to 1,685 s each on 4 vCPUs (AMD EPYC).", "r²SCAN relaxation of the glass in our DFT code, 6 runs (101 atoms): 166 to 903 s each on 16 vCPUs (Intel Xeon).", "levels of the glass in our DFT code, once with HSE06 and twice with dielectric-dependent PBE0, 6 runs (101 atoms): 319 to 426 s each on 16 vCPUs (Intel Xeon).", "melt and quench of the insulator on the channel with PET-MAD, 10 runs (276 atoms): 1,083 to 1,763 s each on 16 vCPUs (AMD EPYC).", "r²SCAN relaxation of the stack in our DFT code, 10 runs (372 atoms): 235 to 681 s each on 16 vCPUs (Intel Xeon)."]}